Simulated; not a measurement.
{"material": "amorphous Ta₀.₆Hf₀.₄O₂.₃ on monolayer WS₂", "family": "amorphous insulators on monolayer channels", "design": {"channel": "WS2", "host": "Ta", "guest": "Hf", "share": 0.4, "nitrogen": 0}, "what": "one cell of amorphous Ta₀.₆Hf₀.₄O₂.₃", "formula": "Hf12Ta18O69", "method": "Quenched from the melt with the learned potential PET-MAD, which also gave the vibrations, and relaxed with its cell in r²SCAN (our DFT code). The gap with vibrations is from one snapshot, so its difference from the gap at rest is noisy. A gap is at Γ. It passes over one filled level for every 20 anions, and up to as many empty ones that are spread over fewer than ten atoms. The optical permittivity is from r²SCAN in VASP.", "check_against_measurements": {"summary": "This method failed its check, against 20 barriers for holes by photoemission on MoS₂ and WS₂ of one or more layers. A change of insulator was 1.31 eV off (root mean square), where 0.5 was allowed and predicting no change gives 1.28. The values were 1.0 eV off, and the worst, one each of TiO₂ and ZnO, 2.5 eV. Three changes of channel on silica were 0.95 eV off, against 0.57. Six conduction edges by internal photoemission were from 0.4 eV too low to 1.4 eV too high. These figures are from before hydrogen was tethered to the anions in the melt. The channel's gap, which the barrier for electrons subtracts, is unchecked, as are the density, the permittivity and the bonds.", "properties": {}}, "caveats": ["By our own rule, a cell is partly crystallised if its cations' strongest Bragg peak is over half a perfect crystal's. Glassy ones have 0.15 to 0.4 of it, and some lie between.", "The hybrid's gaps of these glasses can miss those of real films by about 2 eV either way. Silica's is 9.9 eV against a measured 8.9 (Afanas'ev and Stesmans, 2000)."], "quench_ps": 14.1, "partly_crystallised": false, "density_g_cm3": 7.908, "optical_permittivity_zz": 4.193, "gap_ev": {"r2scan": 4.177, "hse06": 5.269, "dielectric_dependent_pbe0": 5.93, "dielectric_dependent_pbe0_with_vibrations": 5.632}, "cations": {"Hf": {"anions_around": 6.333, "median_bond_angstrom": 2.097}, "Ta": {"anions_around": 5.611, "median_bond_angstrom": 1.958}}, "largest_force_left_ev_angstrom": 0.017, "structure_from_learned_potential": {"lattice_angstrom": [[11.138, 0.0, 0.0], [0.0, 11.138, 0.0], [0.0, 0.0, 11.138]], "sites_fractional": [["O", 0.3268, 0.5039, 0.8553], ["Hf", 0.1266, 0.0373, 0.4541], ["Ta", 0.2021, 0.12, 0.7507], ["O", 0.0702, 0.8758, 0.0493], ["O", 0.9384, 0.0376, 0.4472], ["O", 0.7947, 0.8333, 0.8657], ["O", 0.487, 0.7267, 0.159], ["Hf", 0.6528, 0.4947, 0.8064], ["O", 0.9622, 0.423, 0.278], ["O", 0.1816, 0.9438, 0.721], ["Ta", 0.4603, 0.0079, 0.4571], ["O", 0.64, 0.3712, 0.3931], ["O", 0.7823, 0.5538, 0.1671], ["O", 0.5389, 0.9555, 0.593], ["O", 0.3209, 0.2207, 0.6931], ["Ta", 0.1417, 0.7876, 0.6653], ["O", 0.643, 0.0188, 0.8544], ["O", 0.5154, 0.5929, 0.9411], ["Ta", 0.8823, 0.687, 0.8607], ["O", 0.3418, 0.3216, 0.0065], ["O", 0.4828, 0.3623, 0.5584], ["Ta", 0.7707, 0.7044, 0.4428], ["O", 0.2772, 0.0811, 0.8935], ["O", 0.1179, 0.8529, 0.5074], ["Ta", 0.0476, 0.0193, 0.1336], ["O", 0.7822, 0.1479, 0.9728], ["O", 0.1738, 0.1877, 0.3815], ["O", 0.5001, 0.5543, 0.7151], ["Ta", 0.5538, 0.1561, 0.1784], ["O", 0.9465, 0.3989, 0.0261], ["Hf", 0.5917, 0.8623, 0.2355], ["O", 0.4875, 0.0269, 0.2782], ["O", 0.0187, 0.758, 0.7817], ["O", 0.0213, 0.141, 0.0134], ["O", 0.283, 0.5695, 0.1125], ["O", 0.0836, 0.9457, 0.2952], ["O", 0.8637, 0.9941, 0.1511], ["Ta", 0.1611, 0.5168, 0.5034], ["O", 0.534, 0.3501, 0.8324], ["O", 0.7053, 0.1828, 0.2385], ["O", 0.5178, 0.1683, 0.4662], ["Ta", 0.8245, 0.0748, 0.3163], ["Hf", 0.9271, 0.2674, 0.9004], ["O", 0.0486, 0.6448, 0.2016], ["O", 0.4524, 0.833, 0.3758], ["Ta", 0.8849, 0.1112, 0.6058], ["Hf", 0.1621, 0.7166, 0.0565], ["O", 0.749, 0.3418, 0.8734], ["Ta", 0.4045, 0.6763, 0.8111], ["O", 0.201, 0.4205, 0.3646], ["O", 0.5253, 0.7896, 0.795], ["Ta", 0.4774, 0.3768, 0.3852], ["O", 0.8056, 0.9732, 0.6461], ["O", 0.9899, 0.6376, 0.9877], ["Ta", 0.9383, 0.5181, 0.1408], ["O", 0.5453, 0.2012, 0.0151], ["O", 0.6356, 0.1889, 0.6949], ["O", 0.5276, 0.4746, 0.1272], ["O", 0.6593, 0.7014, 0.3174], ["O", 0.0708, 0.6381, 0.5888], ["Ta", 0.3923, 0.4786, 0.0244], ["Hf", 0.6339, 0.625, 0.0914], ["O", 0.7005, 0.4221, 0.643], ["Ta", 0.6552, 0.27, 0.5491], ["O", 0.6043, 0.9981, 0.1031], ["Hf", 0.7479, 0.9592, 0.0026], ["O", 0.7246, 0.9383, 0.3349], ["Ta", 0.0912, 0.307, 0.2913], ["Hf", 0.3921, 0.3907, 0.7203], ["O", 0.2341, 0.7828, 0.2102], ["Hf", 0.6559, 0.8907, 0.7102], ["Hf", 0.0865, 0.7674, 0.3375], ["Ta", 0.8861, 0.4485, 0.6221], ["O", 0.8265, 0.5899, 0.7327], ["O", 0.1502, 0.3212, 0.1426], ["O", 0.8943, 0.1511, 0.7668], ["O", 0.2705, 0.4686, 0.6118], ["Hf", 0.2063, 0.2041, 0.0092], ["O", 0.3034, 0.0176, 0.5001], ["O", 0.294, 0.717, 0.6816], ["Ta", 0.6456, 0.2001, 0.8744], ["O", 0.746, 0.1383, 0.468], ["O", 0.4339, 0.5332, 0.3587], ["O", 0.9699, 0.1667, 0.2577], ["O", 0.9138, 0.7668, 0.3834], ["Hf", 0.3703, 0.6926, 0.2928], ["O", 0.0251, 0.4146, 0.5226], ["O", 0.7058, 0.7654, 0.5846], ["O", 0.8421, 0.2851, 0.5717], ["O", 0.447, 0.2705, 0.2517], ["O", 0.8247, 0.5555, 0.4873], ["O", 0.1176, 0.2389, 0.8417], ["O", 0.2871, 0.7326, 0.9266], ["O", 0.953, 0.3971, 0.7641], ["O", 0.2188, 0.656, 0.4048], ["O", 0.0674, 0.1143, 0.6139], ["O", 0.7018, 0.7993, 0.0924], ["O", 0.7418, 0.5987, 0.9377], ["O", 0.2058, 0.0792, 0.1372]]}, "structure_after_r2scan": {"lattice_angstrom": [[10.878, -0.048, -0.193], [-0.048, 11.296, -0.201], [-0.193, -0.201, 11.12]], "sites_fractional": [["O", 0.3267, 0.5113, 0.8558], ["Hf", 0.122, 0.0336, 0.467], ["Ta", 0.2021, 0.1204, 0.7618], ["O", 0.0692, 0.8736, 0.0305], ["O", 0.932, 0.0389, 0.4418], ["O", 0.8022, 0.833, 0.8654], ["O", 0.486, 0.7228, 0.1488], ["Hf", 0.6558, 0.4925, 0.8136], ["O", 0.0246, 0.4684, 0.2824], ["O", 0.1883, 0.9482, 0.7208], ["Ta", 0.4617, 0.9999, 0.4495], ["O", 0.6162, 0.3605, 0.4009], ["O", 0.801, 0.5393, 0.166], ["O", 0.5431, 0.9541, 0.5892], ["O", 0.3111, 0.2237, 0.6976], ["Ta", 0.145, 0.7901, 0.6666], ["O", 0.6462, 0.019, 0.8457], ["O", 0.5267, 0.5963, 0.9414], ["Ta", 0.8889, 0.6868, 0.8592], ["O", 0.3274, 0.3352, 0.0125], ["O", 0.4628, 0.3606, 0.5576], ["Ta", 0.7697, 0.6918, 0.4319], ["O", 0.2848, 0.0932, 0.9048], ["O", 0.1131, 0.8513, 0.5093], ["Ta", 0.0589, 0.0062, 0.1293], ["O", 0.7809, 0.1495, 0.9765], ["O", 0.1622, 0.1865, 0.4073], ["O", 0.5021, 0.5511, 0.7157], ["Ta", 0.535, 0.1528, 0.1709], ["O", 0.982, 0.3922, 0.0311], ["Hf", 0.585, 0.8665, 0.2187], ["O", 0.4767, 0.0232, 0.2676], ["O", 0.0301, 0.7587, 0.7852], ["O", 0.0189, 0.1358, 0.0265], ["O", 0.2843, 0.5759, 0.115], ["O", 0.0838, 0.9492, 0.2951], ["O", 0.8699, 0.0053, 0.1584], ["Ta", 0.1609, 0.5196, 0.5], ["O", 0.5268, 0.3578, 0.8425], ["O", 0.6869, 0.1808, 0.241], ["O", 0.5035, 0.1615, 0.4664], ["Ta", 0.8137, 0.0784, 0.3155], ["Hf", 0.9225, 0.2646, 0.9089], ["O", 0.0414, 0.6744, 0.1855], ["O", 0.462, 0.8296, 0.3669], ["Ta", 0.874, 0.1093, 0.6053], ["Hf", 0.1723, 0.7218, 0.0491], ["O", 0.7473, 0.3444, 0.8864], ["Ta", 0.4152, 0.6767, 0.8109], ["O", 0.251, 0.4004, 0.3942], ["O", 0.5404, 0.7856, 0.7935], ["Ta", 0.4378, 0.3799, 0.3843], ["O", 0.8173, 0.9646, 0.6478], ["O", 0.009, 0.6257, 0.9762], ["Ta", 0.962, 0.5241, 0.1347], ["O", 0.5349, 0.1963, 0.0066], ["O", 0.6174, 0.1984, 0.6963], ["O", 0.537, 0.4774, 0.1212], ["O", 0.6653, 0.6931, 0.2929], ["O", 0.072, 0.6399, 0.5831], ["Ta", 0.3946, 0.4852, 0.021], ["Hf", 0.6491, 0.6255, 0.1005], ["O", 0.6997, 0.4183, 0.6486], ["Ta", 0.6405, 0.2693, 0.5407], ["O", 0.5957, 0.9969, 0.0907], ["Hf", 0.7447, 0.9626, 0.9971], ["O", 0.7168, 0.939, 0.328], ["Ta", 0.0807, 0.306, 0.3226], ["Hf", 0.3858, 0.3918, 0.7196], ["O", 0.2391, 0.7899, 0.2099], ["Hf", 0.6618, 0.8851, 0.702], ["Hf", 0.09, 0.7712, 0.3355], ["Ta", 0.8817, 0.442, 0.6179], ["O", 0.8305, 0.5926, 0.728], ["O", 0.156, 0.2902, 0.1821], ["O", 0.8688, 0.1658, 0.7632], ["O", 0.2597, 0.4845, 0.626], ["Hf", 0.2013, 0.207, 0.0244], ["O", 0.3028, 0.001, 0.4915], ["O", 0.3006, 0.7236, 0.6815], ["Ta", 0.6403, 0.2017, 0.8709], ["O", 0.7302, 0.125, 0.4758], ["O", 0.445, 0.5375, 0.3524], ["O", 0.9374, 0.2116, 0.2914], ["O", 0.9151, 0.7569, 0.3834], ["Hf", 0.375, 0.6879, 0.2838], ["O", 0.0285, 0.4063, 0.5068], ["O", 0.7046, 0.7621, 0.5689], ["O", 0.8345, 0.2838, 0.5587], ["O", 0.4339, 0.2701, 0.2456], ["O", 0.8196, 0.546, 0.481], ["O", 0.108, 0.2318, 0.8533], ["O", 0.3019, 0.7376, 0.9281], ["O", 0.9488, 0.3939, 0.7601], ["O", 0.2174, 0.6482, 0.3924], ["O", 0.0573, 0.111, 0.6252], ["O", 0.7048, 0.804, 0.086], ["O", 0.7575, 0.5999, 0.9421], ["O", 0.2184, 0.0672, 0.1329]]}, "run_times": ["r²SCAN and HSE06 on the channel in our DFT code, 2 runs (3 to 12 atoms): 22 to 28 s each on 16 vCPUs (AMD EPYC, Intel Xeon).", "melt, quench and vibrations of the glass with PET-MAD, 6 runs (99 atoms): 2,014 to 2,420 s each on 4 vCPUs (AMD EPYC).", "r²SCAN relaxation of the glass in our DFT code, 6 runs (99 atoms): 110 to 450 s each on 16 vCPUs (AMD EPYC, Intel Xeon).", "levels of the glass in our DFT code, once with HSE06 and twice with dielectric-dependent PBE0, 6 runs (99 atoms): 310 to 580 s each on 16 vCPUs (AMD EPYC, Intel Xeon).", "melt and quench of the film with PET-MAD, 16 runs (121 atoms): 1,759 to 2,041 s each on 4 vCPUs (AMD EPYC).", "relaxation of the sheet on the film with PET-MAD and D3, 16 runs (157 atoms): 430 to 992 s each on 4 vCPUs (AMD EPYC).", "r²SCAN+rVV10 relaxation of the stack in our DFT code, 16 runs (157 atoms): 80 to 158 s each on 16 vCPUs (AMD EPYC, Intel Xeon)."]}